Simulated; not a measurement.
{"formula": "BiInS3", "space_group": "P2_1/m", "property": "point defect", "of": {"defect": "Sn on Bi's site"}, "method": {"name": "HSE06 supercell at one k-point, with the atoms held where r²SCAN+rVV10 left them after a search in PBEsol, and corrected for its size", "program": "VASP 6.6.1, with our DFT code for the band gap and the permittivities, and pydefect 0.10.1 for the correction", "known_error": "Twenty donors' levels were 0.13 eV from measured ones on average, but the eight deeper than 0.1 eV were 0.3 off and the worst 1.2."}, "notes": ["Charges from +1 to −1 were calculated, in a supercell of 50 atoms whose images lie 10.2 Å apart. There, at one mean-value k-point, away from Γ, VASP relaxed nine defect structures with PBEsol, and then, with r²SCAN+rVV10, the best at each charge that the defect held. A relaxation stops, often at its first step in the second functional, once it is predicted to gain under 4 meV more in the first or 8 meV in the second, and that gain is counted. One that runs out of steps may have up to 50 meV left. The size correction (after Kumagai and Oba) uses a static permittivity of 14 to 48 by axis.", "Only the nearest neighbours are listed, so longer bonds may be left out.", "The remaining notes are on the crystal's structure and ground state.", "Without spin–orbit coupling, the gap in r²SCAN+rVV10 of a compound of Pb, Bi or Po can be far wider than the real one, as it is in PbTe and Bi₂Te₃.", "With spin–orbit coupling a gap in r²SCAN+rVV10 is usually too narrow, so it needn't be nearer the real one than the gap without."], "caution": "The crystal's structure or ground state is in some doubt; see the notes after the results.", "structure": {"cell": {"a": 6.535, "b": 3.887, "c": 9.791, "beta": 92.66}, "sites": [["Bi", "2e", 0.1092, 0.25, 0.3512], ["In", "2e", 0.7436, 0.25, 0.9946], ["S", "2e", 0.0713, 0.25, 0.851], ["S", "2e", 0.4269, 0.25, 0.1474], ["S", "2e", 0.748, 0.25, 0.4799]], "relaxed_in": "r²SCAN+rVV10", "starting_structure": "a calculated one from the Materials Project"}, "values": {"host_band_gap_eV": 1.97, "stable_charges": [1, -1], "transition_levels": [{"charges": "+1/-1", "above_valence_band_eV": 1.18, "below_conduction_band_eV": 0.79}]}, "ground_state": {"method": "r²SCAN+rVV10", "program": "our DFT code", "energy_above_hull_meV_per_atom": 29, "magnetic_order": "none"}, "notes_on_the_results": {"notes": ["VASP then ran HSE06 on three of the defect's structures and on the perfect cell, with the atoms held. Those are the states that were stable in r²SCAN or might become so, and the hybrid hasn't tested any other charge. The valence-band top is the perfect cell's highest level, moved by r²SCAN's step from its k-point to the true top, and the gap of 2.0 eV is HSE06's by our DFT code. These values leave out spin–orbit coupling, which narrows the ground state's gap by 0.50 eV.", "As the Fermi level rises through the gap, the defect's charge goes from +1 to −1. (+1/−1) lies 1.18 eV above the valence-band top and 0.79 eV below the conduction-band bottom. It takes more than one electron at once (negative U), and there the charge 0 lies 0.16 eV higher.", "Counting from the valence-band top, the study from r²SCAN+rVV10's energies, in the same gap, has (+1/−1) at 1.14 eV.", "At a charge of −1, it has 6 S at 2.68 to 3.01 Å, where Bi had 6 S at 2.69 to 2.98 Å. At a charge of +1, it has 6 S at 2.55 to 2.66 Å, where Bi had 6 S at 2.69 to 2.98 Å.", "The remaining notes are on the crystal's structure and ground state.", "The crystal lies 29 meV per atom above another structure of this formula, one built by analogy with a form of InSbS₃, in space group Pnma."]}, "run_times": {"this_property": ["Our DFT code, r²SCAN single point, 2 runs (10 atoms): 7 s (36 k-points) and 39 s (150 k-points) on 4 vCPUs.", "Our DFT code, r²SCAN single point with band energies (10 atoms, 36 k-points, bands at 102 k-points): 7 s on 16 vCPUs (Intel Xeon).", "Our DFT code, r²SCAN single point with band energies, 4 runs (10 atoms): from 8 s (72 k-points, bands at 4 k-points) to 15 s (36 k-points, bands at 46 k-points) on 4 vCPUs (Intel Xeon), summing to 48 s.", "Our DFT code, HSE06 single point with band energies (10 atoms, 36 k-points, bands at 5 k-points): 73 s on 16 vCPUs (AMD EPYC).", "Our DFT code, r²SCAN DFPT Γ-point phonons, permittivity and Born charges with their ground state (10 atoms, 60 k-points, further k-points of its own for the field's response): 84 s on 4 vCPUs (AMD EPYC 9R45).", "pydefect, finite-size charge corrections, 10 runs: 2 to 3 s each on 4 vCPUs (AMD EPYC), summing to 23 s.", "Its runs, timed or not, include those on the perfect crystal, and the semilocal search for the defect's structures."]}}